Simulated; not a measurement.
{"material": "amorphous SiO₂/largely crystalline HfO₂ with an oxide layer of 50% Dy and 50% Ti", "family": "dipole layers between amorphous silica and largely crystalline hafnia", "design": {"dopant": "Dy", "codopant": "Ti", "share": 50}, "added_cations_1e14_per_cm2": {"Dy": 3.63, "Ti": 3.63}, "method": "Learned potentials made this structure. NEP89 quenched the two films, and PET-MAD relaxed them, and then, with every mass set to 25 u, melted the middle of the stack at 5000 K, held it at 3200 K for 4.5 ps, cooled it to 1400 K in 9 ps and then to 100 K, and relaxed it. r²SCAN in our DFT code at 500 eV (PAW, Γ point, dipole correction) then relaxed it for up to 12 steps, towards 0.12 eV/Å. Atoms tagged 0 stayed where the potentials put them, and those tagged 2 moved as one body. The undoped stacks' and crystalline oxides' values were calculated beforehand in our DFT code, with the same PAW files. A threshold shift is the vacuum step of a blank, which is the same stack with a layer of HfO₂, less this stack's. The learned potential is poor for open 4f shells, so it melted Y in place of Dy, and only the DFT relaxation tells the two apart. There Dy is trivalent, with its 4f electrons held in the core, so their levels are left out of the gap.", "check_against_measurements": "This method missed its check: for six elements, differences between mean shifts were 0.32 V off, where 0.25 was allowed and predicting no change gives 0.44. That supports a large change's direction, and not its size. The other quantities are unchecked. Measured with Dy alone, in other stacks: about −0.25 V from a 1 nm cap, of which an unknown share reached the interface (Van Elshocht et al., Journal of Vacuum Science and Technology B 27, 209, 2009). Measured with Ti alone, in other stacks: about +0.25 V for 1 nm of its oxide (Maeng et al., Applied Physics Letters 96, 082905, 2010).", "limits": "There is no silicon channel, gate metal or fixed charge, and the layer was put at the interface by hand. The potentials have no explicit long-range electrostatics. PET-MAD's energies favour large dipoles more than r²SCAN's do, so it probably exaggerates differences between layers. The slab's free faces can set its gap. The melt's height is fixed by an assumed volume for each oxide, which the added thickness mostly repeats.", "note": "This is one small glass. Its step scatters from glass to glass by 0.6 to 1.2 V, depending on the layer, so only the mean of many is a prediction. A state's shares are as our DFT code divides it among the atoms, and another division would give other shares.", "caution": "Some of these results are doubtful; see the notes after them.", "zero_of_the_shifts": "The blank only adds HfO₂ to HfO₂, which should shift nothing, yet its vacuum step lies 0.26 ± 0.05 V from that of the stack with no layer, for an unknown cause. So the zero of these shifts is unsure by about that much, and those from the blank were mostly more negative than the measured ones. This layer's mean shift is negative from the blank and positive from the stack with no layer, so the calculation doesn't show which way it moves a threshold.", "threshold_shift_of_all_cells_V": {"mean": -0.219, "standard_error": 0.068, "cells": 127, "mean_from_the_stack_with_no_layer": 0.053}, "r2SCAN": {"vacuum_step_hafnia_less_silica_eV": -1.21, "slab_gap_eV": 3.087, "highest_filled_state_shares": {"O": 0.95, "Si": 0.03, "Hf": 0.0, "Dy": 0.02, "Ti": 0.0}, "lowest_empty_state_shares": {"O": 0.2, "Si": 0.0, "Hf": 0.04, "Dy": 0.0, "Ti": 0.76}, "threshold_shift_V": -0.612, "largest_force_left_eV_per_angstrom": 0.096, "dopants": {"Dy": {"effective_coordination_number": 4.38, "oxygen_bond_angstrom": 2.209, "share_of_its_oxygens_on_Si": 0.75, "share_of_its_oxygens_on_Hf": 0.31}, "Ti": {"effective_coordination_number": 4.53, "oxygen_bond_angstrom": 1.899, "share_of_its_oxygens_on_Si": 0.11, "share_of_its_oxygens_on_Hf": 0.89}}, "Si_O_Si_bridges": 42, "oxygens_on_one_Si": 12, "O_O_bonds": 0}, "structure_from_the_learned_potentials": {"cell_angstrom": [10.5, 10.5, 29.0], "elements": "O O Si O O O O O O Si Si Si Si O O Si O Si O O O Si Si O O Si O O Si O O O O Si O Si Si O O Si O O O O O O O O Si O O O Si O O O O Si Si Si Si O Si Si O O O O O Si O O Hf O O Hf O Hf Hf O O O Hf Hf O O Hf O Hf O Hf O O O Hf O Hf O O O O O Hf O O O O O O O O O O O O O O O O Hf O O Hf Hf O O O Hf O O Hf Hf O O O Hf O O Hf Hf O Hf Hf Hf O Dy Ti O O Ti O Dy O Ti O O O O O O Dy Ti O O O Dy", "tags": "1100100101001000111011101110101010011110011010010110010101100001001110102121212121212111222222121111122122221112111121111112112222112222122121221111111111111111111111", "positions_angstrom": [[10.243, 3.002, 12.618], [4.352, 8.364, 9.878], [0.344, 5.976, 6.165], [9.718, 9.804, 5.353], [3.367, 3.302, 9.974], [4.152, 6.838, 7.852], [7.251, 0.693, 5.238], [8.676, 4.657, 11.274], [0.529, 8.757, 7.472], [9.56, 8.753, 11.304], [0.458, 9.596, 8.844], [3.5, 6.407, 6.424], [5.564, 5.558, 11.674], [6.832, 5.11, 6.715], [0.654, 3.058, 7.896], [5.507, 4.121, 6.583], [6.778, 10.248, 9.719], [2.612, 6.097, 12.276], [7.921, 5.771, 9.075], [6.113, 8.684, 7.857], [1.383, 2.112, 10.531], [4.89, 3.603, 9.647], [8.248, 6.054, 10.642], [4.323, 5.068, 5.968], [3.532, 10.462, 14.554], [4.933, 9.693, 14.74], [5.777, 1.798, 13.299], [5.189, 3.599, 8.091], [0.422, 2.091, 9.208], [5.562, 2.706, 5.711], [6.046, 4.257, 12.521], [8.28, 10.356, 7.441], [8.211, 9.26, 12.046], [6.818, 10.139, 8.124], [4.544, 0.043, 5.321], [2.439, 3.103, 11.29], [6.671, 1.59, 14.742], [2.924, 2.298, 12.616], [9.706, 9.347, 9.801], [5.759, 1.071, 5.874], [3.595, 9.379, 7.472], [4.281, 6.223, 12.389], [5.688, 2.528, 10.581], [9.48, 6.137, 7.094], [2.136, 4.629, 11.768], [8.721, 3.647, 7.445], [3.735, 7.748, 5.462], [1.812, 9.215, 9.65], [0.486, 8.895, 5.838], [9.542, 2.518, 9.958], [9.367, 7.144, 11.004], [1.92, 6.02, 6.642], [4.563, 8.34, 8.276], [7.865, 2.291, 11.903], [1.916, 9.595, 5.393], [5.22, 5.097, 10.176], [0.292, 7.362, 5.268], [2.87, 8.588, 10.657], [6.34, 2.711, 12.05], [8.717, 0.44, 5.969], [3.476, 9.358, 5.843], [0.119, 4.393, 5.686], [10.071, 3.192, 6.68], [9.18, 3.117, 11.441], [9.642, 1.796, 5.968], [0.574, 0.648, 8.468], [2.266, 7.167, 11.116], [4.971, 1.073, 18.445], [8.23, 1.438, 14.469], [8.234, 5.179, 7.582], [0.232, 9.266, 12.313], [5.866, 0.78, 7.471], [6.578, 5.859, 22.236], [2.97, 0.403, 20.078], [4.829, 6.973, 21.945], [2.884, 6.857, 18.357], [6.577, 4.486, 23.708], [5.03, 4.443, 19.518], [1.331, 3.196, 23.336], [9.953, 2.09, 16.628], [3.08, 4.487, 23.707], [8.648, 2.537, 19.095], [8.33, 8.446, 23.332], [2.751, 1.645, 18.309], [1.332, 9.701, 21.749], [3.108, 2.24, 16.538], [8.147, 4.381, 19.612], [8.324, 8.939, 15.458], [3.078, 5.859, 22.233], [3.079, 9.736, 23.708], [10.079, 0.613, 22.232], [10.079, 4.489, 23.709], [3.079, 2.046, 23.762], [6.579, 7.296, 23.761], [1.229, 9.462, 19.591], [1.331, 4.45, 21.752], [7.4, 4.517, 16.322], [10.039, 0.242, 20.059], [8.752, 4.126, 15.038], [6.47, 3.708, 18.05], [1.309, 4.023, 15.043], [8.327, 4.451, 21.753], [8.33, 3.195, 23.335], [6.247, 8.885, 18.594], [10.079, 2.047, 23.76], [3.078, 7.295, 23.758], [4.829, 1.724, 21.945], [10.079, 7.298, 23.76], [8.462, 7.912, 18.038], [3.132, 5.698, 20.088], [4.623, 5.796, 17.845], [8.328, 9.7, 21.748], [6.713, 0.316, 20.182], [10.051, 5.362, 20.0], [1.227, 8.001, 18.136], [4.398, 4.986, 15.012], [8.329, 6.975, 21.944], [3.328, 3.288, 19.379], [6.388, 2.934, 20.245], [8.372, 9.413, 19.551], [1.389, 5.432, 18.1], [8.664, 5.173, 17.812], [10.198, 2.771, 14.682], [6.579, 0.61, 22.235], [6.655, 6.393, 16.108], [3.356, 8.516, 19.376], [10.078, 9.739, 23.701], [1.33, 8.446, 23.332], [4.829, 9.697, 21.751], [1.331, 1.727, 21.945], [7.029, 8.36, 16.686], [1.488, 4.276, 19.686], [4.83, 4.448, 21.75], [6.58, 2.046, 23.761], [6.58, 9.737, 23.707], [4.83, 8.443, 23.334], [0.906, 2.588, 18.924], [8.329, 1.726, 21.944], [3.079, 0.61, 22.236], [10.097, 6.74, 18.207], [1.329, 6.976, 21.943], [4.853, 9.889, 19.607], [10.078, 5.861, 22.236], [4.83, 3.194, 23.334], [10.043, 8.215, 19.872], [3.826, 2.883, 14.74], [4.664, 6.356, 16.014], [2.848, 6.796, 16.268], [5.024, 8.408, 15.826], [1.409, 5.849, 15.362], [6.202, 2.916, 15.539], [6.087, 9.102, 11.387], [6.82, 6.618, 11.401], [9.973, 1.387, 18.198], [5.998, 0.279, 15.461], [1.175, 0.264, 18.043], [0.412, 0.873, 14.293], [8.27, 0.322, 18.1], [6.583, 5.647, 20.109], [1.888, 6.462, 13.661], [2.029, 0.211, 13.014], [6.784, 1.788, 18.89], [3.404, 9.564, 11.78], [5.666, 9.193, 13.422], [0.001, 6.556, 16.117], [9.194, 10.049, 13.941]]}, "structure_after_r2SCAN": {"cell_angstrom": [10.5, 10.5, 29.0], "elements": "O O Si O O O O O O Si Si Si Si O O Si O Si O O O Si Si O O Si O O Si O O O O Si O Si Si O O Si O O O O O O O O Si O O O Si O O O O Si Si Si Si O Si Si O O O O O Si O O Hf O O Hf O Hf Hf O O O Hf Hf O O Hf O Hf O Hf O O O Hf O Hf O O O O O Hf O O O O O O O O O O O O O O O O Hf O O Hf Hf O O O Hf O O Hf Hf O O O Hf O O Hf Hf O Hf Hf Hf O Dy Ti O O Ti O Dy O Ti O O O O O O Dy Ti O O O Dy", "tags": "1100100101001000111011101110101010011110011010010110010101100001001110102121212121212111222222121111122122221112111121111112112222112222122121221111111111111111111111", "positions_angstrom": [[10.258, 2.98, 12.593], [4.343, 8.365, 9.871], [0.344, 5.976, 6.165], [9.718, 9.804, 5.353], [3.369, 3.228, 9.952], [4.152, 6.838, 7.852], [7.251, 0.693, 5.238], [8.679, 4.634, 11.276], [0.529, 8.757, 7.472], [9.57, 8.721, 11.287], [0.458, 9.596, 8.844], [3.5, 6.407, 6.424], [5.568, 5.534, 11.663], [6.832, 5.11, 6.715], [0.654, 3.058, 7.896], [5.507, 4.121, 6.583], [6.775, 10.243, 9.718], [2.632, 6.066, 12.236], [7.921, 5.756, 9.075], [6.113, 8.684, 7.857], [1.372, 2.088, 10.526], [4.885, 3.574, 9.641], [8.259, 6.028, 10.639], [4.323, 5.068, 5.968], [3.558, 10.464, 14.54], [4.957, 9.69, 14.715], [5.779, 1.775, 13.28], [5.189, 3.599, 8.091], [0.42, 2.087, 9.202], [5.562, 2.706, 5.711], [6.053, 4.234, 12.507], [8.28, 10.356, 7.441], [8.212, 9.218, 12.016], [6.818, 10.139, 8.124], [4.544, 0.043, 5.321], [2.451, 3.05, 11.278], [6.673, 1.572, 14.72], [2.938, 2.228, 12.591], [9.703, 9.329, 9.788], [5.759, 1.071, 5.874], [3.595, 9.379, 7.472], [4.298, 6.228, 12.374], [5.701, 2.512, 10.568], [9.48, 6.137, 7.094], [2.198, 4.577, 11.772], [8.721, 3.647, 7.445], [3.735, 7.748, 5.462], [1.808, 9.216, 9.659], [0.486, 8.895, 5.838], [9.538, 2.514, 9.941], [9.383, 7.114, 10.982], [1.92, 6.02, 6.642], [4.563, 8.34, 8.276], [7.873, 2.264, 11.89], [1.916, 9.595, 5.393], [5.188, 5.07, 10.179], [0.292, 7.362, 5.268], [2.855, 8.536, 10.649], [6.348, 2.684, 12.035], [8.717, 0.44, 5.969], [3.476, 9.358, 5.843], [0.119, 4.393, 5.686], [10.071, 3.192, 6.68], [9.182, 3.096, 11.43], [9.642, 1.796, 5.968], [0.574, 0.648, 8.468], [2.268, 7.081, 11.029], [4.995, 0.981, 18.389], [8.231, 1.411, 14.45], [8.234, 5.179, 7.582], [0.24, 9.229, 12.292], [5.866, 0.78, 7.471], [6.603, 5.749, 22.171], [2.992, 0.308, 20.013], [4.854, 6.863, 21.88], [2.907, 6.778, 18.295], [6.601, 4.376, 23.643], [5.051, 4.368, 19.444], [1.355, 3.086, 23.271], [9.986, 2.063, 16.594], [3.105, 4.377, 23.642], [8.663, 2.452, 19.043], [8.354, 8.336, 23.267], [2.784, 1.567, 18.26], [1.356, 9.591, 21.684], [3.122, 2.199, 16.504], [8.172, 4.299, 19.557], [8.339, 8.862, 15.387], [3.102, 5.749, 22.168], [3.103, 9.626, 23.643], [10.104, 0.503, 22.167], [10.104, 4.379, 23.644], [3.104, 1.936, 23.698], [6.604, 7.186, 23.696], [1.26, 9.38, 19.52], [1.355, 4.34, 21.687], [7.417, 4.487, 16.271], [10.06, 0.157, 19.99], [8.779, 4.091, 15.006], [6.505, 3.65, 18.002], [1.382, 3.972, 14.98], [8.352, 4.341, 21.688], [8.354, 3.085, 23.271], [6.275, 8.79, 18.549], [10.104, 1.938, 23.695], [3.103, 7.185, 23.694], [4.854, 1.614, 21.88], [10.104, 7.189, 23.695], [8.506, 7.862, 17.948], [3.158, 5.617, 20.021], [4.645, 5.727, 17.769], [8.352, 9.59, 21.683], [6.742, 0.235, 20.114], [10.078, 5.273, 19.944], [1.252, 7.923, 18.081], [4.424, 4.95, 14.941], [8.353, 6.865, 21.879], [3.355, 3.209, 19.32], [6.415, 2.857, 20.186], [8.398, 9.332, 19.481], [1.414, 5.358, 18.038], [8.683, 5.112, 17.761], [10.241, 2.748, 14.652], [6.603, 0.5, 22.17], [6.673, 6.356, 16.047], [3.388, 8.437, 19.297], [10.103, 9.629, 23.637], [1.355, 8.336, 23.267], [4.853, 9.587, 21.686], [1.355, 1.617, 21.88], [7.051, 8.313, 16.624], [1.514, 4.2, 19.621], [4.855, 4.338, 21.685], [6.604, 1.936, 23.696], [6.604, 9.627, 23.642], [4.854, 8.333, 23.269], [0.937, 2.506, 18.882], [8.353, 1.617, 21.879], [3.103, 0.5, 22.171], [10.116, 6.666, 18.153], [1.353, 6.866, 21.878], [4.884, 9.802, 19.546], [10.103, 5.751, 22.171], [4.855, 3.085, 23.269], [10.066, 8.133, 19.813], [3.819, 2.852, 14.698], [4.685, 6.318, 15.944], [2.871, 6.758, 16.206], [5.037, 8.38, 15.763], [1.446, 5.805, 15.307], [6.198, 2.899, 15.502], [6.101, 9.035, 11.362], [6.827, 6.587, 11.385], [10.005, 1.315, 18.148], [6.014, 0.264, 15.456], [1.196, 0.187, 17.976], [0.412, 0.844, 14.27], [8.301, 0.24, 18.023], [6.605, 5.556, 20.049], [1.896, 6.454, 13.606], [2.042, 0.171, 13.017], [6.813, 1.713, 18.836], [3.378, 9.439, 11.832], [5.709, 9.235, 13.391], [0.028, 6.475, 16.057], [9.186, 10.026, 13.902]]}, "notes_on_the_results": {"known_limit": "Where our DFT code holds a lanthanide's 4f shell in the core, it uses pslibrary's PAW files with an added f projector. That projector was set by agreement with VASP, so a repeat in VASP isn't wholly independent. "}, "run_times": ["melt and quench of 2 cells with the learned potential PET-MAD, 64 runs (166 atoms): 2,446 to 5,198 s each on 4 vCPUs (AMD EPYC, Intel Xeon).", "r²SCAN relaxation in our DFT code, 127 runs (166 atoms): 114 to 1,018 s each on 16 vCPUs (AMD EPYC, Intel Xeon).", "HSE06 single point in our DFT code, 4 runs (166 atoms): 541 to 1,932 s each on 16 vCPUs (AMD EPYC, Intel Xeon)."]}